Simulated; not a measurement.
{"formula": "IrInGe", "space_group": "Pnma", "property": "band gap", "method": {"name": "HSE06, without phonons or spin–orbit coupling", "program": "dft", "known_error": "In our tests HSE06 closed several narrow gaps, of up to 0.3 eV, and an optical one of 0.75 eV. A zero can also be false where the real crystal has a lower symmetry."}, "caution": "The crystal's structure or ground state is in some doubt; see the notes after the results.", "structure": {"cell": {"a": 6.739, "b": 3.814, "c": 8.139}, "sites": [["Ir", "4c", 0.2227, 0.25, 0.1376], ["In", "4c", 0.4613, 0.25, 0.8426], ["Ge", "4c", 0.3567, 0.25, 0.4403]], "relaxed_in": "r²SCAN", "starting_structure": "a calculated one from the Alexandria database"}, "values": {"band_gap_eV": 0.0, "band_gap_with_spin_orbit_eV": null}, "ground_state": {"method": "r²SCAN", "program": "dft", "energy_above_hull_meV_per_atom": 56, "band_gap_eV": 0.0, "band_gap_with_spin_orbit_eV": 0.0, "magnetic_order": "none"}, "notes_on_the_results": {"notes": ["HSE06 with spin–orbit coupling wasn't run, since so plain a metal would have no gap with it either.", "The remaining notes are on the crystal's structure and ground state.", "Another structure of this formula, one built by analogy with a form of PtInGe, in space group P4/nmm, lies 26 meV per atom below the crystal."]}, "run_times": {"this_property": ["HSE06 single point with band energies (12 atoms, 72 k-points, bands at 9 k-points): 24 s on 16 vCPUs (AMD EPYC)."]}}